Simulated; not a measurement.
{"material": "amorphous In₃₄Sn₃₄Zn₃₂ oxide", "nominal_atomic_percent": {"In": 13.55, "O": 60.16, "Sn": 13.55, "Zn": 12.75}, "how_its_cells_were_made": "The learned potential PET-MAD-S 1.6 cooled 6 melts of about 102 atoms (starting temperature 3300 to 3900 K) at 72 to 240 K/ps, with its pressure corrected to DFT's, to 45% of their starting temperature, and then to 300 K in a few ps. VASP, in r²SCAN+rVV10 without spin, then relaxed each glass's atoms and volume at 0 K. Springs kept the hot anions from pairing. So fast a quench leaves more disorder than a real glass has, and the composition may really crystallise or unmix.", "cell": "Number 3 of 6. One cell's values scatter about the glass's.", "atoms_in_the_cell": {"In": 14, "O": 62, "Sn": 14, "Zn": 13}, "structure": {"method": "A learned potential's quench, last relaxed in r²SCAN+rVV10 by our DFT code.", "cubic_cell_side_angstrom": 10.888, "positions_angstrom": {"In": [[4.25, 7.36, 3.51], [8.48, 7.12, 4.69], [3.73, 1.91, 2.57], [9.79, 9.46, 2.13], [2.02, 9.7, 2.27], [9.31, 4.21, 2.41], [8.35, 9.76, 10.14], [4.4, 9.92, 5.34], [0.88, 1.25, 10.75], [10.59, 0.34, 7.84], [1.46, 6.62, 1.69], [1.29, 4.15, 7.84], [8.14, 10.53, 5.29], [5.92, 9.64, 7.98]], "O": [[3.49, 0.34, 6.82], [2.07, 2.9, 4.03], [2.31, 2.56, 6.85], [5.17, 9.18, 3.58], [6.86, 3.49, 4.62], [8.94, 8.12, 0.58], [1.11, 4.75, 5.71], [9.88, 2.89, 3.9], [6.97, 0.15, 9.11], [5.82, 6.06, 4.58], [5.18, 4.24, 10.86], [3.46, 4.42, 8.44], [7.83, 8.66, 3.05], [4.44, 10.18, 9.5], [9.91, 10.13, 4.16], [1.23, 8.95, 7.18], [1.27, 3.32, 9.8], [6.16, 10.66, 6.18], [7.19, 2.12, 10.5], [10.49, 2.29, 1.23], [6.21, 2.49, 7.12], [5.1, 0.64, 1.48], [1.85, 0.63, 3.25], [7.31, 8.38, 8.84], [3.21, 8.15, 1.56], [1.47, 0.52, 8.9], [2.66, 6.11, 3.37], [10.25, 3.45, 7.39], [4.51, 7.06, 9.67], [4.23, 1.13, 4.5], [5.53, 6.37, 2.0], [9.77, 6.63, 8.54], [7.26, 6.15, 10.76], [0.31, 4.95, 2.1], [7.11, 0.61, 3.76], [9.23, 4.48, 0.16], [4.43, 3.89, 5.9], [0.49, 10.39, 0.97], [10.52, 7.52, 5.46], [2.64, 2.13, 0.83], [3.23, 6.4, 5.85], [2.22, 8.74, 9.73], [8.78, 0.9, 6.9], [8.26, 5.5, 6.09], [0.41, 6.83, 10.76], [5.72, 5.93, 7.58], [2.53, 9.21, 4.5], [9.54, 1.16, 9.56], [7.98, 8.58, 6.03], [6.12, 8.91, 0.81], [4.16, 8.59, 7.26], [7.72, 3.95, 8.69], [9.99, 9.32, 8.79], [8.15, 5.99, 2.92], [4.21, 2.04, 9.39], [7.3, 3.66, 1.84], [4.33, 3.87, 3.09], [0.53, 8.29, 2.84], [8.25, 10.72, 1.19], [2.67, 5.22, 0.47], [0.67, 0.33, 5.9], [1.67, 6.34, 8.06]], "Sn": [[2.93, 4.61, 4.66], [3.29, 3.56, 10.42], [7.2, 4.1, 10.71], [6.36, 4.74, 6.12], [0.6, 7.82, 9.03], [2.3, 1.29, 5.28], [7.84, 1.89, 8.45], [7.27, 7.38, 1.53], [2.77, 9.99, 8.27], [6.15, 4.67, 3.11], [0.59, 9.27, 5.1], [4.2, 2.65, 7.51], [3.76, 6.51, 7.81], [6.45, 10.28, 2.34]], "Zn": [[4.12, 8.72, 10.78], [9.13, 4.97, 7.79], [4.41, 6.01, 0.45], [6.08, 1.73, 5.06], [9.42, 6.38, 10.55], [10.34, 3.59, 5.51], [0.35, 4.22, 0.32], [8.85, 8.05, 7.6], [5.42, 0.86, 10.43], [8.82, 1.6, 0.59], [0.47, 2.06, 2.97], [6.4, 6.75, 9.16], [1.24, 6.66, 6.04]]}}, "density": {"method": "The volume that VASP's r²SCAN+rVV10 gave after the learned potential's quench.", "known_error": "It was 4% from the measured density (root mean square) in 45 oxide glasses and dense films.", "g_per_cm3": 6.57}, "thermal_conductivity": {"method": "Calculated by the harmonic theory of Allen and Feldman, in r²SCAN+rVV10 without spin, by our plane-wave PAW DFT code. That relaxed the cell's atoms again at its volume, to 0.003 eV/Å, and found its force constants by perturbation theory, at 500 eV and Γ. They were interpolated to 4×4×4 wavevectors, with the long-ranged forces of the Born charges. A mode's diffusivity sums its couplings to the others by the heat flux, and we gave that sum's delta function a Gaussian's standard deviation of 1 meV, which is four spacings of the lower half of the modes. The modes have Bose–Einstein statistics, and the structure is frozen at every temperature. Anharmonicity, the long free paths of sound waves, any electrons' heat and a film's interfaces are left out.", "known_error": "It usually reads low, and it failed its check on films. For about 55 bulk oxide glasses at room temperature, it gave a median 0.8 of the measured value, and 0.65 to 1.1 for eight in ten. About a quarter of those were measured as diffusivities, which we multiplied by our own heat capacities. For 19 oxide and nitride films the median was 0.8 too, but that range was 0.5 to 1.6, and it predicted the changes between one laboratory's films no better than assuming none. In–Zn and In–Ga–Zn oxides read 0.45 to 0.75, and no oxide of Hf or Zr could be checked. Other temperatures are nearly unchecked, and the cold values can be much lower still, as Si₃N₄'s was at 100 K.", "at_300_k_w_per_m_k": 0.775, "along_x_y_and_z_at_300_k_w_per_m_k": [0.771, 0.743, 0.812], "by_temperature_w_per_m_k": {"100 K": 0.429, "150 K": 0.566, "200 K": 0.662, "250 K": 0.729, "300 K": 0.775, "400 K": 0.831, "500 K": 0.862, "600 K": 0.88}}, "dielectric_response": {"method": "Perturbation theory in r²SCAN+rVV10 by our DFT code, on a shifted 2×2×2 mesh, with the ions' part from the harmonic modes at Γ. One soft mode can dominate that part in a cell.", "known_error": "These weren't themselves checked against measurements. In 356 oxide cells both constants were a median 2% above those of a method in VASP, whose static constant erred by about 25% against measured oxides. That one was 1.6 to 1.8 times too high for five of nine films with much La or Zr, and only 0.4 to 0.6 of the four highest measured constants, those of Nb₂O₅, SrTa₂O₆, LaLuO₃ and a bismuth borate.", "electronic_dielectric_constant": 4.43, "static_dielectric_constant": 17.4, "mean_born_charges_e": {"In": 3.29, "O": -2.11, "Sn": 4.04, "Zn": 2.16}}, "notes_on_the_results": {"remarks": ["1 of the 6 melts showed Bragg peaks at first, and ended amorphous only when cooled again, faster."]}, "run_times": ["r²SCAN+rVV10 relaxation, perturbation theory with a field and Allen–Feldman sums in our DFT code (103 atoms): 789 s on 16 vCPUs (AMD EPYC)."]}